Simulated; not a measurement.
{"formula": "Zr2Ga", "space_group": "I4/mcm", "property": "the formation energy and the cohesive energy", "method": {"name": "the RPA on formation and cohesion, starting from the crystal as relaxed in r²SCAN", "program": "VASP 6.6.1", "as_run": ["VASP calculated the energy by the RPA, with exact exchange, on r²SCAN's orbitals, for the structure that r²SCAN relaxed, and moved no atom."], "by_quantity": ["formation energy: RPA; from hcp Zr", "cohesive energy: RPA"], "in_general": "Exact exchange plus correlation in the random-phase approximation (RPA), on r²SCAN's orbitals, for the relaxed crystal, its elements and most free atoms, without vibrations. It takes metals and magnets. In our tests it missed 41 measured formation enthalpies by 0.05 eV per atom on average, and r²SCAN by 0.07. Twelve light insulators' cohesive energies were 0.1 to 0.4 eV per atom below the measurements in Goldzak et al. (2022). VASP gives the exchange and correlation energies. In a second check, our DFT code repeats them for the crystal and most elements, but no free atom. Our own scripts combine and extrapolate runs with several cutoffs, k-meshes, boxes and frozen cores.", "caveats": ["The error is judged from the changes with the k-mesh and from tests against a second program. The cohesive energy's error also has an allowance for the free atoms, which is largest, and partly a guess, for an open d shell. Both errors leave out the RPA's own error.", "The RPA's orbitals, r²SCAN's and not PBEsol's, were chosen here partly because they matched measured energies and volumes slightly better, in tests that may have included this crystal."]}, "notes": ["VASP calculated the energy by the RPA, with exact exchange, on r²SCAN's orbitals, for the structure that r²SCAN relaxed, and moved no atom.", "The error is judged from the changes with the k-mesh and from tests against a second program. The cohesive energy's error also has an allowance for the free atoms, which is largest, and partly a guess, for an open d shell. Both errors leave out the RPA's own error. Between two forms of one formula the elements cancel, which usually leaves an error of 0.01 to 0.025 eV per atom. The calculations went as far as 64 k-points for Zr₂Ga."], "structure": {"cell": {"a": 6.7, "c": 5.441}, "sites": [["Zr", "8h", 0.154, 0.654, 0], ["Ga", "4a", 0, 0, 0.25]], "relaxed_in": "r²SCAN", "starting_structure": "a measured one from the Crystallography Open Database"}, "values": {"formation_energy_by_the_RPA_in_eV_per_atom": "-0.51 (from hcp Zr)", "cohesive_energy_by_the_RPA_in_eV_per_atom": 5.38}, "notes_on_the_results": {"notes": ["Formation energy by the RPA: −0.51 ± 0.04 eV per atom, from hcp Zr (space group P6_3/mmc) and α-Ga (space group Cmce), whose energies were found beforehand. Solid Zr and Ga are as r²SCAN+rVV10 relaxed them.", "r²SCAN itself gives a formation energy of −0.530 eV per atom, from ω-Zr (space group P6/mmm, lower in r²SCAN than its usual form). From the RPA's forms of the elements it would give about −0.54.", "Cohesive energy by the RPA: 5.38 ± 0.18 eV per atom, from free atoms, without zero-point motion. For comparison, it gives 5.9 ± 0.3 for hcp Zr and 2.72 for α-Ga, in eV per atom.", "r²SCAN itself gives a cohesive energy of 5.27 eV per atom. On the same structure as the RPA, exact exchange alone gives 1.8 eV per atom."], "on_the_method": {"uncertainty_of_the_calculation": {"formation energy": "0.04 eV per atom", "cohesive energy": "0.18 eV per atom"}}}, "run_times": {"this_calculation": ["Choice of k-meshes: 1 s on 4 vCPUs (AMD EPYC).", "VASP, r²SCAN ground state (6 atoms, 12×12×12 k-mesh): 3.6 min on 16 vCPUs (Intel Xeon).", "VASP, RPA@r²SCAN total energy with its ground state (6 atoms, 16 k-points, 540 eV cutoff, all bands, 360 eV response cutoff): 61 min on 32 vCPUs (AMD EPYC).", "VASP, EXX@r²SCAN energy with its ground state, 2 runs (6 atoms, 3×3×3 k-mesh): 77 to 81 s each on 16 vCPUs.", "VASP, RPA@r²SCAN total energy at reduced cutoffs with its ground state, 2 runs (6 atoms, 400 eV cutoff, bands to 187 eV, 128 eV response cutoff): 4.7 min (16 k-points) and 17 min (32 k-points) on 16 vCPUs.", "VASP, RPA@r²SCAN total energy at reduced cutoffs with its ground state (6 atoms, 4×4×4 k-mesh, 400 eV cutoff, bands to 187 eV, 128 eV response cutoff): 20 min on 32 vCPUs (AMD EPYC).", "Together these used 50 vCPU-hours."]}}